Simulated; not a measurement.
{"formula": "SmTbGeCl2", "space_group": "P3m1", "property": "effective masses", "method": {"name": "r²SCAN+rVV10 without spin–orbit coupling or phonons, as the bare bands' conductivity masses, averaged over each edge's carriers at 300 K", "program": "Our DFT code and BoltzTraP2 26.3.1"}, "notes": ["A carrier's mass is the harmonic mean over directions.", "The distance to the next band is the least at one k-point, among the states within 0.1 eV of the edge.", "Real 4f levels, which are left out, can lie within the gap, and then take the place of a band edge.", "Spin–orbit coupling splits a degenerate valence top, and can make the holes' density-of-states mass lighter.", "The remaining notes are on the crystal's structure and ground state.", "Sm and Tb are calculated as trivalent, with their 4f electrons held in the core, so those moments and levels are left out. Their PAW files are pslibrary's, regenerated with an added f projector that was set by agreement with VASP.", "Sm's empty 4f level may really lie below the conduction band, and narrow the gap. Sm is really divalent in salts such as its diiodide, but is held trivalent here. So this crystal may really lie above a mixture that holds Sm²⁺."], "caution": "Some of these results are doubtful; see the notes after them.", "values": {"electron_mass_mₑ": 0.28, "electron_masses_by_direction_mₑ": {"in the ab plane": 0.21, "along c": 0.88}, "electron_density_of_states_mass_mₑ": 0.95, "effective_density_of_conduction_states_at_300_K_per_cm3": 2.3e+19, "conduction_bottom_at": "M", "distance_to_the_next_conduction_band_eV": 2.42, "hole_mass_mₑ": 0.99, "hole_masses_by_direction_mₑ": {"in the ab plane": 0.68, "along c": 13}, "hole_density_of_states_mass_mₑ": 2.3, "effective_density_of_valence_states_at_300_K_per_cm3": 8.8e+19, "valence_top_at": "Γ", "distance_to_the_next_valence_band_eV": 0.0}, "structure": {"cell": {"a": 4.123, "c": 9.111}, "sites": [["Sm", "1a", 0, 0, 0], ["Tb", "1b", "1/3", "2/3", 0.3586], ["Ge", "1c", "2/3", "1/3", 0.1822], ["Cl", "1a", 0, 0, 0.5248], ["Cl", "1b", "1/3", "2/3", 0.8266]], "relaxed_in": "r²SCAN+rVV10", "starting_structure": "a calculated one from the Open Quantum Materials Database"}, "ground_state": {"method": "r²SCAN+rVV10", "program": "our DFT code", "energy_above_hull_meV_per_atom": 2, "magnetic_order_without_4f_moments": "none"}, "notes_on_the_results": {"notes": ["Two bands meet at the valence top, to within 5 meV.", "The gap of these bands, 0.18 eV, is well under HSE06's, 0.37, so a light band's mass is probably too light.", "The remaining notes are on the crystal's structure and ground state.", "In r²SCAN+rVV10, a gap as narrow as this crystal's is often half the real one, or less."], "on_the_method": {"known_error": "These bands' gap is far from HSE06's, which our tests don't cover, and a light band's mass can then be off by a factor of two or more."}}, "run_times": {"this_property": ["Our DFT code, r²SCAN+rVV10 single point with band energies, 2 runs (5 atoms, 243 k-points): 9 s (bands at 1 k-point) and 12 s (bands at 54 k-points) on 4 vCPUs (Intel Xeon).", "Our DFT code, r²SCAN+rVV10 single point with band energies, 5 runs (5 atoms, 243 k-points): from 6 s (bands at 253 k-points) to 16 s (bands at 320 k-points) on 16 vCPUs (Intel Xeon), summing to 52 s.", "BoltzTraP2, band interpolation and Boltzmann transport (5 atoms, 3 bands, 736 irreducible k-points): 48 s on 4 vCPUs (AMD EPYC).", "Together these used 18 vCPU-minutes."]}}